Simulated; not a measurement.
{"formula": "CuCrP2S6", "space_group": "P2_1/c", "property": "electric field gradients and quadrupole couplings", "method": {"name": "r²SCAN+rVV10", "program": "dft", "known_error": "In our tests on 74 crystals, none a known magnet or with a U, 83 quadrupole couplings lay typically 10% from the measured ones, but small ones can be far off, and in four salts with nearly degenerate d orbitals Fe's Mössbauer splittings were mostly 1.6 to 3 times too large."}, "notes": ["The gradients are for atoms at rest. Vzz is the tensor's principal value of largest size. A coupling is the size of eQVzz/h, for the isotope's tabulated quadrupole moment Q (Stone, IAEA, INDC(NDS)-0833, 2021). A site's number counts its element's sites in the structure's order.", "The gradients are those of the magnetic state, whose order, uneven filling of the orbitals or slight distortion can give a site a gradient or an asymmetry that the structure's symmetry forbids. Where it makes a site's atoms differ, the largest is given. An NQR line leaves out the hyperfine field of that order, which would split it.", "The remaining notes are on the crystal's structure and ground state.", "A measured crystal that otherwise matches it is reported with a distortion to a lower symmetry, which the calculated one lacks.", "Without a U, the gap in r²SCAN+rVV10 of a compound with moments on an open d shell can be several times too narrow.", "r²SCAN+rVV10 can choose the wrong magnetic order, or give one to a crystal that really has none."], "caution": "Some of these results are doubtful; see the notes after them.", "values": {"sites": {"Cu": {"Vzz_1e21_V_per_m2": 6.16, "asymmetry": 0.05, "Vzz_axis": "at 84° to its shortest bond (to S)", "isotope": "63Cu", "quadrupole_coupling_size_MHz": 32.8, "highest_NQR_line_MHz": 16.4}, "Cr": {"Vzz_1e21_V_per_m2": -1.02, "asymmetry": 0.93, "isotope": "53Cr", "quadrupole_coupling_size_MHz": 3.68, "highest_NQR_line_MHz": 2.09}, "P1": {"Vzz_1e21_V_per_m2": 1.46, "asymmetry": 0.5}, "P2": {"Vzz_1e21_V_per_m2": 1.67, "asymmetry": 0.95}, "S1": {"Vzz_1e21_V_per_m2": 17.5, "asymmetry": 0.41, "isotope": "33S", "quadrupole_coupling_size_MHz": 29.4, "highest_NQR_line_MHz": 15.1}, "S2": {"Vzz_1e21_V_per_m2": 16.8, "asymmetry": 0.43, "isotope": "33S", "quadrupole_coupling_size_MHz": 28.2, "highest_NQR_line_MHz": 14.5}, "S3": {"Vzz_1e21_V_per_m2": 17.9, "asymmetry": 0.51, "isotope": "33S", "quadrupole_coupling_size_MHz": 30.0, "highest_NQR_line_MHz": 15.6}, "S4": {"Vzz_1e21_V_per_m2": 17.2, "asymmetry": 0.36, "isotope": "33S", "quadrupole_coupling_size_MHz": 28.9, "highest_NQR_line_MHz": 14.8}, "S5": {"Vzz_1e21_V_per_m2": 18.2, "asymmetry": 0.44, "isotope": "33S", "quadrupole_coupling_size_MHz": 30.6, "highest_NQR_line_MHz": 15.8}, "S6": {"Vzz_1e21_V_per_m2": 17.7, "asymmetry": 0.45, "isotope": "33S", "quadrupole_coupling_size_MHz": 29.7, "highest_NQR_line_MHz": 15.3}}}, "structure": {"cell": {"a": 5.936, "b": 10.295, "c": 13.448, "beta": 106.62}, "sites": [["Cu", "4e", 0.179, 0.2517, 0.1394], ["Cr", "4e", 0.2514, 0.585, 0.2492], ["P", "4e", 0.2057, 0.5859, 0.6678], ["P", "4e", 0.3115, 0.5787, 0.836], ["S", "4e", -0.0033, 0.0605, 0.6223], ["S", "4e", 0.0224, 0.571, 0.3744], ["S", "4e", 0.0228, 0.7476, 0.1299], ["S", "4e", 0.4667, 0.7417, 0.3802], ["S", "4e", 0.4857, 0.5806, 0.1266], ["S", "4e", 0.4903, 0.072, 0.8695]], "relaxed_in": "r²SCAN+rVV10", "starting_structure": "a calculated one from the Materials Project"}, "ground_state": {"method": "r²SCAN+rVV10", "program": "dft", "energy_above_hull_meV_per_atom": 0, "magnetic_order": "antiferromagnetic", "kind_of_order_is_decided_in_this_method": false}, "notes_on_the_results": {"notes": ["Among the atoms of Cu, Vzz lies along 2 different directions.", "By Löwdin's projections, Cu's d orbitals hold 9.77 electrons, and dxy + dx²−y² − (dxz + dyz)/2 − dz² is −0.10, with z along the axis of Vzz. These counts move charge from anions to cations, so they compare only between sites with like neighbours, and to about 0.03 electron. A positive imbalance makes Vzz more positive, but uneven p orbitals, which aren't counted, often outweigh it.", "Where the asymmetry is near 1, Vzz's sign and axis say little.", "The remaining notes are on the crystal's structure and ground state.", "The magnetic order is undecided, since the lowest states are too close to rank with confidence.", "The gap depends on the order: in r²SCAN+rVV10 and on the same k-points, another state, with a net moment of 3.0 μB per formula unit, has a gap that is 0.08 eV narrower."]}, "run_times": {"this_property": ["r²SCAN+rVV10 single point with electric field gradients (40 atoms, 48 k-points, spin-polarised): 2.7 min on 16 vCPUs (AMD EPYC).", "r²SCAN+rVV10 single point (40 atoms, 48 k-points, spin-polarised): 3.0 min on 16 vCPUs (AMD EPYC).", "Together these used 91 vCPU-minutes."]}}